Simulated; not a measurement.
{"formula": "GdB3O6", "space_group": "C2/c", "property": "relaxed structure and formation energy", "method": {"name": "r²SCAN", "program": "dft", "known_error": "On oxides and halides in our tests, it missed measured formation enthalpies by 0.07 eV per atom and volumes by 1% on average. Its competing phases and elements may have used any of our builds. Put on one zero, their energies agreed within 0.13 meV per atom in nine of ten, but about one magnetic run in fifty ended in another state."}, "notes": ["The hull is built from a list of measured and predicted phases of these elements, in the same method. Most of those were relaxed by a learned potential and then loosely by DFT, which in a few left the potential's cell as it was.", "A label such as B1 counts that element's sites, in the structure's order.", "The gap in r²SCAN is typically 20 to 30% too narrow, by our tests.", "r²SCAN can choose the wrong magnetic order, or give one to a crystal that really has none."], "caution": "Some of these results are doubtful; see the notes after them.", "structure": {"cell": {"a": 9.686, "b": 8.031, "c": 6.251, "beta": 126.31}, "sites": [["Gd", "4e", 0, 0.2021, 0.25], ["B", "4e", 0, 0.7794, 0.25], ["B", "8f", 0.2255, 0.4354, 0.0879], ["O", "8f", 0.1014, 0.3136, -0.0048], ["O", "8f", 0.1048, 0.1106, 0.7079], ["O", "8f", 0.2009, 0.408, 0.5046]], "relaxed_in": "r²SCAN", "before_relaxation": {"source": "a measured one from the Crystallography Open Database", "space_group": "C2/c", "cell": {"a": 9.755, "b": 8.02, "c": 6.28, "beta": 127.01}, "sites": [["Gd", "4e", 0, 0.2014, 0.25], ["B", "4e", 0, 0.791, 0.25], ["B", "8f", 0.229, 0.424, 0.077], ["O", "8f", 0.102, 0.311, 0], ["O", "8f", 0.103, 0.1, 0.707], ["O", "8f", 0.185, 0.419, 0.47]]}}, "values": {"formation_energy_eV_per_atom": -2.945, "energy_above_hull_meV_per_atom": 2, "cohesive_energy_eV_per_atom": 6.91, "band_gap_eV": 4.48, "gap_is_direct": false, "least_direct_gap_eV": 4.6, "density_g_per_cm3": 4.84, "volume_Å3_per_atom": 9.8, "magnetic_order": "ferromagnetic", "kind_of_order_is_decided_in_this_method": false, "net_moment_μB_per_formula_unit": 7.0, "dimensions_of_bonding": 3, "is_polar": false, "nearest_neighbours_Å": {"B–O": 1.33, "Gd–O": 2.32}, "neighbours": {"Gd": "10 O at 2.32 to 2.78 Å", "B1": "4 O (2 at 1.45 and 2 at 1.48 Å)", "B2": "3 O (1 at 1.33, 1 at 1.38 and 1 at 1.41 Å)", "O1": "2 B at 1.38 and 1.45 Å (133° apart) and 1 Gd at 2.48 Å", "O2": "2 B at 1.41 and 1.48 Å (123° apart) and 2 Gd at 2.51 and 2.78 Å", "O3": "1 B at 1.33 Å and 2 Gd at 2.32 and 2.50 Å"}, "shortest_distances_of_other_pairs_Å": {"Gd–B": 3.08, "Gd–Gd": 3.99}, "lowest_mixture_of_other_formulas": [{"formula": "GdB5O9", "space_group": "P2_1/c", "share_of_atoms": 0.5, "formation_energy_eV_per_atom": -2.822, "structure_is_by_analogy": true}, {"formula": "Gd2B4O9", "space_group": "P-1", "share_of_atoms": 0.5, "formation_energy_eV_per_atom": -3.071, "structure_is_from": "the Materials Project"}], "energy_above_that_mixture_meV_per_atom": 2}, "measured": ["Measured at an unlisted temperature: a = 9.755 Å, b = 8.020 Å, c = 6.280 Å and β = 127.01° (Kristallografiya 20, 265, 1975; COD 1510914). The relaxed volume is 0.1% smaller. In the measured cell, the relaxed fractional coordinates put every atom within 0.20 Å of its measured place.", "The measured magnetic order is antiferromagnetic, at low temperature (quoted by Kelly et al., arXiv:2203.01658, 2022).", "The measured Néel temperature is 1.1 K (quoted by Kelly et al., arXiv:2203.01658, 2022).", "A real order can be non-collinear, or repeat over a longer distance than any of the few arrangements that are calculated.", "Measured: volume 9.81 Å³/atom (diffraction)."], "notes_on_the_results": {"notes": ["DFT reaches this structure both by itself and after a learned potential has taken the relaxation's first steps. No distortion of lower symmetry was looked for, except any that an order of spins or orbitals brings, so the crystal may be unstable against one.", "The lowest orders that were compared lie within 1 meV per magnetic atom of each other, so in this method the crystal would order only below about 10 K, if at all, unless other pairs of spins couple more strongly.", "Through its 10 O, Gd shares edges with 4 Gd and 5 B, and corners with 6 B. Through its 4 O, B1 shares edges with 3 Gd, and corners with 4 B (B–O–B 123 to 133°). Through its 3 O, B2 shares an edge with 1 Gd, and corners with 3 Gd and 2 B (B–O–B 123 to 133°).", "The formation energy is relative to ferromagnetic hcp Gd, α-rhombohedral B and O₂ molecules.", "Another structure of this formula, one built by analogy in space group Pbcn, lies 3 meV per atom above the crystal, which counts as a tie, and its volume is about 2% larger.", "The relaxed crystal is itself among the listed phases, one from the Materials Project, and the Materials Project or the COD lists a sample in its space group.", "The magnetic order is undecided, since the lowest states are too close to rank with confidence.", "The gap depends on the order: in r²SCAN and on the same k-points, another state, with opposed spins and no net moment, has a gap that is 0.08 eV wider.", "The band gap runs from the top of the valence bands at the zone-boundary point k = (0, 1, 0) in the majority spin to the bottom of the conduction bands at a point near k = (0.14, 0, 0.13) in the other. The least direct gap within one spin lies at a point near k = (0, 0.69, 0). Here k is in the reciprocal axes of the conventional cell."]}, "run_times": {"relaxation_and_ground_state": ["r²SCAN single point, 8 runs (20 atoms, spin-polarised): from 10 s (60 k-points, light settings) to 19 s (45 k-points, light settings) on 4 vCPUs (AMD EPYC), summing to 2.0 min.", "r²SCAN single point, 10 runs (spin-polarised): from 9 s (40 atoms, 24 k-points, light settings) to 26 s (20 atoms, 6×6×6 k-mesh) on 16 vCPUs (AMD EPYC), summing to 2.0 min.", "r²SCAN relaxation, 2 runs (20 atoms, spin-polarised): 10 s (45 k-points, 7 steps) and 12 s (32 k-points, 6 steps) on 16 vCPUs (AMD EPYC).", "r²SCAN single point with band energies, 3 runs (20 atoms, 6×6×6 k-mesh, spin-polarised): from 17 s (bands at 9 k-points) to 28 s (bands at 41 k-points) on 16 vCPUs (AMD EPYC), summing to 70 s.", "Together these used 64 vCPU-minutes."]}}